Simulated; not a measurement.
{"formula": "RbVS2", "space_group": "C2/c", "property": "refractive index and optical absorption", "method": {"name": "r²SCAN+rVV10 by independent particles, moved to HSE06's gap, without excitons, local fields, phonons or spin–orbit coupling", "program": "dft", "known_error": "We have no test on magnets, and in our tests on 54 other crystals with direct gaps over 1.2 eV, it missed the refractive index measured below the gap by 3% on average."}, "notes": ["HSE06 can open a false gap in a magnetic chalcogenide, pnictide or intermetallic compound of V, Cr, Fe, Co or Ni that is really a metal, or make a real gap far too wide: in one of our tests three times the measured one.", "The onsets share the error of HSE06's gap. In our tests on 44 magnetic insulators of 3d metals, HSE06 missed the measured gap, mostly an edge of absorption, by 0.7 eV on average, and was usually too wide.", "The remaining notes are on the crystal's structure and ground state.", "Without a U, the gap in r²SCAN+rVV10 of a compound with moments on an open d shell can be several times too narrow.", "r²SCAN+rVV10 can choose the wrong magnetic order, or give one to a crystal that really has none."], "caution": "Some of these results are doubtful; see the notes after them.", "structure": {"cell": {"a": 13.085, "b": 5.701, "c": 13.348, "beta": 118.95}, "sites": [["Rb", "8f", 0.1817, 0.1126, 0.1025], ["V", "4e", 0, 0.3597, 0.25], ["V", "4e", 0, 0.8737, 0.25], ["S", "8f", 0.0365, 0.379, 0.643], ["S", "8f", 0.1524, 0.1133, 0.3508]], "relaxed_in": "r²SCAN+rVV10", "starting_structure": "a guess, made by putting other elements into another crystal's structure, and relaxing or resizing it with learned potentials"}, "values": {"refractive_index_at_long_wavelengths": 2.28, "electronic_permittivity": 5.32, "refractive_index_at_589_nm": 3.26, "refractive_index_at_589_nm_by_polarisation": {"at 6° from c": 2.15, "at 36° from a": 2.43, "nearly perpendicular to the ac plane": 5.09}, "birefringence_at_long_wavelengths": 0.799, "birefringence_at_589_nm": 2.939, "abbe_number": null, "onset_of_direct_absorption_at_1_per_μm_eV": 2.02, "onset_above_band_gap_eV": 0.01, "onset_of_direct_absorption_at_10_per_μm_eV": 2.06, "direct_absorption_at_589_nm_per_μm": 19, "efficiency_of_an_ideal_solar_cell_0.5_μm_thick_by_direct_absorption_percent": 22.0}, "ground_state": {"method": "r²SCAN+rVV10", "program": "dft", "energy_above_hull_meV_per_atom": 73, "magnetic_order": "antiferromagnetic"}, "notes_on_the_results": {"notes": ["Every transition is moved up by 1.38 eV, which makes the least direct gap 2.02 eV, as in HSE06. That is also its band gap, to within 0.02 eV.", "The transition across r²SCAN+rVV10's least direct gap is weak: its Kane energy 2|p|²/m is 0.20 eV, as a mean over polarisations. Several states lie at each end, and the Kane energy is summed over those at one end. The first transition at that point whose mean Kane energy is 1 eV or more lies 2.73 eV higher. But absorption is strong just above that gap, so the transition across the least direct gap doesn't describe the edge.", "Some polarisation reaches 1 per μm at 2.02 eV, and at 2.16 eV all of them do, a spread of 0.14 eV. The first polarisation lies at 11° from b and the last at 5° from c, 88° apart.", "Up to 9 eV, the mean ε₂, smoothed by 0.1 eV, has peaks of 6.8 at 2.2 eV, 4.9 at 3.1 eV, 4.9 at 5.8 eV and 5.1 at 6.8 eV.", "Light of 589 nm lies above the direct gap, so the index there is the real part of a complex one, which we haven't tested and which can change fast with the wavelength. The mean index doesn't rise from 656 nm to 486, where it is 2.75 and 1.82, so it has no Abbe number.", "The mean indices, the absorption, its onsets and the efficiency are from n and k averaged over the three principal polarisations, whose permittivities are the eigenvalues of the complex tensor. The electronic permittivity is the mean of those eigenvalues in the static limit, and so needn't be the mean index squared. At 589 nm the three polarisations have indices of 2.16, 2.53 and 5.08, and coefficients 4πk/λ of 0.36, 4.1 and 52 per μm. The principal polarisations aren't all linear here, so their indices differ from those of linear ones, which give the birefringence. The onsets that are given for single polarisations are for linear ones, which needn't be these. Where the polarisations differ much, a real film or powder can be far from their mean, depending on its grains' size and orientation.", "Sunlight (AM1.5G) offers 14.5 mA/cm² above the band gap of 2.00 eV, of which a film 500 nm thick on a mirror, with no reflection at its front, absorbs 14.0. With only the radiative loss of a perfect absorber with that gap, a film's efficiency would be 22.0%. That is as uncertain as the absorption near the edge.", "The shift exceeds the gap that it corrects, so the strength of the absorption near the edge is uncertain. Where that absorption is strong, the index is uncertain too, even at long wavelengths. In a magnet one shift for all transitions is crude, and those within an ion's own shell, which colour many such crystals, are missing.", "The remaining notes are on the crystal's structure and ground state.", "The crystal's relaxation began in space group Fddd with 16 atoms in the primitive cell, and didn't keep that symmetry."]}, "run_times": {"this_property": ["HSE06 single point with band energies (32 atoms, 6 k-points, bands at 8 k-points, spin-polarised): 2.1 min on 32 vCPUs (Intel Xeon).", "r²SCAN+rVV10 single point with independent-particle optics (32 atoms, 60 k-points, 30-point k-mesh for the optics, 331 bands, k·p interpolation between the k-points, spin-polarised): 3.7 min on 16 vCPUs (Intel Xeon).", "r²SCAN+rVV10 single point with independent-particle optics (32 atoms, 60 k-points, 1 k-point for the optics, 89 empty bands, spin-polarised): 4.1 min on 16 vCPUs (Intel Xeon).", "Together these used 3.2 vCPU-hours."]}}